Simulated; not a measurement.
{"material": "amorphous Al₃₉Si₃₅Ba₂₆ oxide", "nominal_atomic_percent": {"Al": 15.32, "Ba": 10.22, "O": 60.71, "Si": 13.75}, "how_its_cells_were_made": "The learned potential PET-MAD-S 1.6 cooled 6 melts of about 102 atoms (starting temperature 3900 to 4500 K) at 85 to 98 K/ps, with its pressure corrected to DFT's, to 45% of their starting temperature, and then to 300 K in a few ps. VASP, in r²SCAN+rVV10 without spin, then relaxed each glass's atoms and volume at 0 K. Springs kept the hot anions from pairing. So fast a quench leaves more disorder than a real glass has, and the composition may really crystallise or unmix.", "cell": "Number 5 of 6. One cell's values scatter about the glass's.", "atoms_in_the_cell": {"Al": 16, "Ba": 11, "O": 63, "Si": 14}, "structure": {"method": "A learned potential's quench, last relaxed in r²SCAN+rVV10 by our DFT code.", "cubic_cell_side_angstrom": 11.51, "positions_angstrom": {"Al": [[6.76, 7.42, 3.88], [4.35, 0.54, 6.79], [5.53, 7.98, 8.18], [1.53, 0.3, 8.47], [0.7, 0.29, 5.37], [9.77, 4.58, 3.14], [10.81, 10.07, 3.5], [3.47, 9.06, 5.88], [6.51, 3.92, 2.95], [10.44, 2.26, 5.4], [8.86, 4.55, 0.03], [1.68, 9.17, 3.53], [11.14, 8.15, 0.98], [3.4, 7.69, 10.82], [11.04, 6.21, 5.31], [0.49, 9.23, 6.76]], "Ba": [[8.96, 7.76, 7.49], [3.85, 0.33, 11.22], [5.37, 5.01, 10.98], [2.54, 6.51, 7.82], [7.31, 2.38, 8.5], [3.68, 6.29, 2.88], [1.34, 3.55, 3.23], [8.73, 1.13, 3.12], [4.72, 0.43, 3.5], [8.11, 10.38, 11.1], [11.34, 2.11, 0.03]], "O": [[8.11, 4.28, 3.95], [6.68, 9.32, 8.47], [4.24, 2.06, 5.97], [8.04, 6.08, 0.07], [1.55, 10.74, 9.81], [6.22, 1.24, 11.0], [0.62, 10.03, 4.77], [0.93, 5.28, 9.92], [2.94, 6.08, 11.44], [1.67, 0.96, 4.04], [7.54, 3.45, 11.04], [6.77, 2.46, 1.9], [0.82, 11.2, 7.02], [4.61, 7.44, 9.58], [9.38, 8.2, 1.0], [6.42, 6.52, 7.7], [11.2, 3.96, 8.08], [7.9, 6.82, 2.69], [1.35, 1.87, 9.32], [11.36, 9.31, 11.18], [9.54, 4.08, 1.52], [2.37, 10.45, 2.53], [4.6, 8.1, 6.75], [1.97, 8.2, 9.98], [0.47, 6.68, 0.68], [8.99, 2.84, 6.15], [6.04, 6.2, 4.9], [0.17, 8.74, 2.62], [7.19, 4.45, 6.55], [5.51, 8.27, 2.94], [8.13, 0.0, 8.84], [7.44, 8.49, 5.04], [10.97, 5.75, 3.63], [2.31, 3.64, 7.65], [11.39, 9.13, 8.47], [5.93, 0.23, 7.47], [1.33, 4.15, 0.78], [2.12, 8.8, 6.94], [9.17, 10.03, 3.91], [3.91, 2.99, 9.74], [2.89, 8.31, 4.35], [10.42, 3.08, 3.88], [10.07, 4.11, 10.36], [10.2, 6.33, 8.94], [5.72, 3.2, 4.33], [3.2, 0.97, 8.12], [6.89, 11.14, 4.29], [0.82, 5.17, 6.05], [8.67, 1.22, 0.52], [3.84, 10.78, 5.73], [6.79, 8.25, 0.68], [4.72, 4.66, 6.56], [10.52, 0.59, 5.08], [0.53, 2.46, 6.11], [9.47, 5.52, 5.86], [11.33, 11.43, 2.43], [5.57, 10.52, 1.33], [1.96, 1.3, 1.43], [4.1, 8.42, 0.72], [3.31, 4.19, 4.45], [11.14, 7.83, 5.99], [8.14, 10.41, 6.49], [5.64, 5.03, 1.99]], "Si": [[0.83, 3.82, 6.95], [7.86, 10.03, 4.9], [7.27, 2.05, 0.37], [2.77, 2.53, 8.77], [10.92, 5.01, 9.31], [1.43, 0.28, 2.54], [4.47, 3.53, 5.32], [1.38, 5.54, 11.5], [5.47, 8.92, 1.45], [8.06, 7.28, 1.16], [6.04, 5.62, 6.41], [0.76, 9.29, 9.84], [8.47, 4.28, 5.6], [7.19, 10.74, 7.79]]}}, "density": {"method": "The volume that VASP's r²SCAN+rVV10 gave after the learned potential's quench.", "known_error": "It was 4% from the measured density (root mean square) in 45 oxide glasses and dense films.", "g_per_cm3": 3.64}, "thermal_conductivity": {"method": "Calculated by the harmonic theory of Allen and Feldman, in r²SCAN+rVV10 without spin, by our plane-wave PAW DFT code. That relaxed the cell's atoms again at its volume, to 0.003 eV/Å, and found its force constants by perturbation theory, at 500 eV and Γ. They were interpolated to 4×4×4 wavevectors, with the long-ranged forces of the Born charges. A mode's diffusivity sums its couplings to the others by the heat flux, and we gave that sum's delta function a Gaussian's standard deviation of 1.2 meV, which is four spacings of the lower half of the modes. The modes have Bose–Einstein statistics, and the structure is frozen at every temperature. Anharmonicity, the long free paths of sound waves, any electrons' heat and a film's interfaces are left out.", "known_error": "It usually reads low, and it failed its check on films. For about 55 bulk oxide glasses at room temperature, it gave a median 0.8 of the measured value, and 0.65 to 1.1 for eight in ten. About a quarter of those were measured as diffusivities, which we multiplied by our own heat capacities. For 19 oxide and nitride films the median was 0.8 too, but that range was 0.5 to 1.6, and it predicted the changes between one laboratory's films no better than assuming none. In–Zn and In–Ga–Zn oxides read 0.45 to 0.75, and no oxide of Hf or Zr could be checked. Other temperatures are nearly unchecked, and the cold values can be much lower still, as Si₃N₄'s was at 100 K.", "cautions": ["Some of these results are doubtful; see the notes after them."], "at_300_k_w_per_m_k": 0.673, "along_x_y_and_z_at_300_k_w_per_m_k": [0.671, 0.672, 0.675], "by_temperature_w_per_m_k": {"100 K": 0.365, "150 K": 0.487, "200 K": 0.57, "250 K": 0.629, "300 K": 0.673, "400 K": 0.73, "500 K": 0.765, "600 K": 0.787}, "notes_on_the_results": {"cautions": ["In this cell, some interpolated modes away from Γ are imaginary, and are left out."]}}, "dielectric_response": {"method": "Perturbation theory in r²SCAN+rVV10 by our DFT code, on a shifted 2×2×2 mesh, with the ions' part from the harmonic modes at Γ. One soft mode can dominate that part in a cell.", "known_error": "These weren't themselves checked against measurements. In 356 oxide cells both constants were a median 2% above those of a method in VASP, whose static constant erred by about 25% against measured oxides. That one was 1.6 to 1.8 times too high for five of nine films with much La or Zr, and only 0.4 to 0.6 of the four highest measured constants, those of Nb₂O₅, SrTa₂O₆, LaLuO₃ and a bismuth borate.", "electronic_dielectric_constant": 2.7, "static_dielectric_constant": 11.0, "mean_born_charges_e": {"Al": 2.64, "Ba": 2.62, "O": -1.81, "Si": 3.06}}, "run_times": ["r²SCAN+rVV10 relaxation, perturbation theory with a field and Allen–Feldman sums in our DFT code (104 atoms): 507 s on 16 vCPUs (AMD EPYC)."]}